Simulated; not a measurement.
{"formula": "Sm3CoGaS7", "space_group": "P6_3", "property": "a calculation that gave no result", "of": {"calculation": "the dielectric response"}, "method": {"name": "the dielectric response, for the crystal as relaxed in r²SCAN", "program": "our DFT code"}, "notes": ["Perturbation theory here doesn't take r²SCAN with spin. So this calculation moves atoms for the vibrations and the Born charges, and takes the electronic permittivity from HSE06, or failing that from PBEsol. It also repeats the whole in PBEsol, for comparison.", "The remaining notes are on the crystal's structure and ground state.", "Sm is calculated as trivalent, with its 4f electrons held in the core, so their moment and levels are left out. Its PAW file is pslibrary's, regenerated with an added f projector that was set by agreement with VASP.", "Sm's empty 4f level may really lie below the conduction band, and narrow the gap.", "r²SCAN can choose the wrong magnetic order, or give one to a crystal that really has none."], "caution": "The crystal's structure or ground state is in some doubt; see the notes after the results.", "structure": {"cell": {"a": 9.769, "c": 6.184}, "sites": [["Sm", "6c", 0.1559, 0.3766, 0], ["Co", "2a", 0, 0, 0.1802], ["Ga", "2b", "1/3", "2/3", 0.5755], ["S", "2b", "1/3", "2/3", 0.2127], ["S", "6c", 0.0902, 0.5679, 0.7269], ["S", "6c", 0.0996, 0.2324, 0.4142]], "relaxed_in": "r²SCAN", "starting_structure": "a calculated one from the Materials Project"}, "ground_state": {"method": "r²SCAN", "program": "our DFT code", "energy_above_hull_meV_per_atom": 16, "magnetic_order_without_4f_moments": "antiferromagnetic", "kind_of_order_is_decided_in_this_method": false}, "notes_on_the_results": {"notes": ["It was stopped before it finished.", "The remaining notes are on the crystal's structure and ground state.", "In its magnetic order, a distortion shifts atoms by up to 0.02 Å, which is averaged out in the structure that is given.", "Without a U, the gap in r²SCAN of a compound with moments on an open d shell can be several times too narrow."]}, "run_times": {"this_calculation": ["Our DFT code, r²SCAN finite-difference Γ-point phonons with their ground state, unfinished (48 atoms, 40 k-points, spin-polarised): 8.8 h on 16 vCPUs (Intel Xeon)."]}}